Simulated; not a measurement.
{"formula": "C13H14N2O3", "space_group": "P2_1", "property": "orbital make-up of the electronic states", "method": {"name": "r²SCAN+rVV10, with Löwdin's projections of the states", "program": "our DFT code", "known_error": "In our tests on 61 crystals, our DFT code and VASP agreed within 0.05 eV on a centre and 1 point on a share nine times in ten, but another choice of orbitals often changes a share by 10 to 60% of itself, and typically moves a centre by 0.1 eV, or by 0.3 for an early metal's d and 0.7 for a metal's p."}, "notes": ["Our DFT code projects the states on free atoms' orbitals, made orthogonal by Löwdin's method, and our own script averages over energy, so counts and shares are approximate.", "A shell's centre is the mean energy of the middle 80% of its filled states, over all its element's atoms, and its marks are the means around their 10% and 90% points. Its count includes its share of the bonds, so a formally empty shell has one too.", "What a shell has below the lowest energy that is counted, as in the 2s bands of N, O and F, is left out, so its count can be short.", "Energies are from the valence-band top, and states are counted down to −12 eV. A shell may have gaps between its marks, so its centre is a mean and needn't be a level. Weight in a distant band can pull a mark far out, and the centre too.", "The shares of the highest filled and the lowest empty state are means over any states that are degenerate with them. Those within 0.3 eV can differ, since a flatter band nearby can outweigh that state.", "The rest of the states lies in shells that aren't named, such as most elements' outer s, or in no orbital, as between the atoms.", "The remaining notes are on the crystal's structure and ground state.", "In a crystal of molecules, the gap in r²SCAN+rVV10 was typically 35 to 45% narrower than by G₀W₀ in our tests."], "structure": {"cell": {"a": 6.217, "b": 11.472, "c": 8.486, "beta": 98.16}, "sites": [["C", "2a", 0.0055, 0, 0.0736], ["C", "2a", 0.0364, 0.1532, 0.8835], ["C", "2a", 0.1269, 0.0874, 0.0141], ["C", "2a", 0.1691, 0.1946, 0.463], ["C", "2a", 0.1747, 0.6296, 0.1848], ["C", "2a", 0.2056, 0.4769, -0.0015], ["C", "2a", 0.233, 0.8139, 0.8135], ["C", "2a", 0.2976, 0.542, 0.1292], ["C", "2a", 0.3121, 0.8652, 0.541], ["C", "2a", 0.3748, 0.4462, 0.5827], ["C", "2a", 0.3684, 0.2547, 0.4319], ["C", "2a", 0.4246, 0.7709, 0.2977], ["C", "2a", 0.4991, 0.336, 0.5495], ["H", "2a", 0.0535, 0.2577, 0.4984], ["H", "2a", 0.0746, 0.9506, 0.1778], ["H", "2a", 0.1274, 0.2224, 0.8367], ["H", "2a", 0.096, 0.1463, 0.3586], ["H", "2a", 0.0867, 0.8644, 0.7748], ["H", "2a", 0.1896, 0.7259, 0.8462], ["H", "2a", 0.2047, 0.1321, 0.5606], ["H", "2a", 0.2386, 0.4248, 0.645], ["H", "2a", 0.2902, 0.1072, 0.0707], ["H", "2a", 0.3001, 0.4088, 0.9525], ["H", "2a", 0.3104, 0.489, 0.4712], ["H", "2a", 0.326, 0.855, 0.9173], ["H", "2a", 0.463, 0.5268, 0.1852], ["H", "2a", 0.4839, 0.5062, 0.6551], ["O", "2a", 0.1548, 0.9267, 0.4964], ["O", "2a", 0.2615, 0.6965, 0.3175], ["O", "2a", 0.5004, 0.7814, 0.1757], ["N", "2a", 0.3581, 0.8098, 0.6831], ["N", "2a", 0.452, 0.244, 0.3025]], "relaxed_in": "r²SCAN+rVV10", "starting_structure": "a measured one from the Crystallography Open Database"}, "values": {"filled_shells": {"C 2p": {"electrons_per_atom": 2.7, "centre_eV": -4.85, "lower_mark_eV": -8.9, "upper_mark_eV": -1.3}, "H 1s": {"electrons_per_atom": 0.7, "centre_eV": -5.09, "lower_mark_eV": -9.1, "upper_mark_eV": -3.0}, "O 2p": {"electrons_per_atom": 4.4, "centre_eV": -4.06, "lower_mark_eV": -7.8, "upper_mark_eV": -0.9}, "N 2p": {"electrons_per_atom": 3.1, "centre_eV": -4.34, "lower_mark_eV": -9.5, "upper_mark_eV": -0.2}}, "shares_within_0.3_eV_of_the_valence_band_top_percent": {"N 2p": 44, "C 2p": 26, "O 2p": 20, "H 1s": 8, "the rest": 1}, "shares_within_0.3_eV_of_the_conduction_band_bottom_percent": {"C 2p": 56, "N 2p": 17, "O 2p": 15, "H 1s": 4, "the rest": 8}, "shares_of_the_highest_filled_state_percent": {"N 2p": 44, "C 2p": 25, "O 2p": 22, "H 1s": 9, "the rest": 1}, "shares_of_the_lowest_empty_state_percent": {"C 2p": 55, "N 2p": 16, "O 2p": 16, "H 1s": 4, "the rest": 9}}, "ground_state": {"method": "r²SCAN+rVV10", "program": "our DFT code", "energy_above_hull_meV_per_atom": 222, "magnetic_order": "none"}, "notes_on_the_results": {"notes": ["The remaining notes are on the crystal's structure and ground state.", "Its volume ends 6% smaller than in the measured structure from which it began. The calculation leaves out thermal and zero-point expansion."]}, "run_times": {"this_property": ["Our DFT code, r²SCAN+rVV10 single point with density of states (64 atoms, 36 k-points, 315-point k-mesh for the density of states): 3.5 min on 16 vCPUs (Intel Xeon)."]}}